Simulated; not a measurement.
{"formula": "YInS3", "space_group": "P2_1/m", "property": "Seebeck coefficient against doping and temperature", "of": {"carriers": "electrons"}, "method": {"name": "Boltzmann equation at a constant relaxation time, on r²SCAN's bands with spin–orbit coupling and without rVV10", "program": "The DFT code and BoltzTraP2 26.3.1", "known_error": "In our only tests with gaps over 1 eV in r²SCAN, on three oxides and TiCoSb, whose gaps reach 2.2 eV, it fell short of all 14 measured coefficients, typically by a third. Our checks add no k-points between the lines that a note describes, so a value can occasionally be off by several times what they show, above all where many bands cross near an edge, as in a supercell."}, "notes": ["Each mass is that of one parabolic band with as many electrons and the same conductivity or Seebeck coefficient.", "The values without an axis are for grains of all orientations side by side. In so low a symmetry the axes are the conductivity's principal ones, which are found anew at each doping and temperature.", "While one sign of carrier conducts, the coefficient depends on how the relaxation time changes with energy, and not on its length. The second set of values has scattering in proportion to the density of states, which in doped crystals missed measurements by more, nearly always falling short, and sometimes had the wrong sign.", "Doping only moves the Fermi level in the static crystal's bands, which is crude at 10²¹ per cm³. Phonon drag and polarons are left out, and whether the crystal can be so doped or so heated isn't calculated.", "The remaining notes are on the crystal's structure and ground state.", "The gap in r²SCAN+rVV10 is typically 20 to 30% too narrow, by our tests."], "caution": "Some of these results are doubtful; see the notes after them.", "structure": {"cell": {"a": 6.703, "b": 4.049, "c": 10.337, "beta": 103.45}, "sites": [["Y", "2e", 0.0178, 0.25, 0.334], ["In", "2e", 0.479, 0.25, 0.8231], ["S", "2e", 0.2149, 0.25, 0.5923], ["S", "2e", 0.6863, 0.25, 0.107], ["S", "2e", 0.8098, 0.25, 0.7706]], "relaxed_in": "r²SCAN+rVV10", "starting_structure": "a calculated one from the Alexandria database"}, "values": {"net_doping_per_cm3": [1e+18, 1e+19, 1e+20, 1e+21], "seebeck_coefficient_microvolt_per_K": {"300 K": [-481, -286, -113, -30], "600 K": [-570, -372, -184, -64], "900 K": [-626, -428, -236, -95]}, "seebeck_coefficient_with_scattering_by_density_of_states_microvolt_per_K": {"300 K": [-439, -244, -79, 4], "600 K": [-522, -325, -141, -3], "900 K": [-570, -372, -181, -20]}, "seebeck_coefficient_by_axis_microvolt_per_K": {"best conducting": {"300 K": [-482, -286, -115, -28], "600 K": [-570, -372, -184, -58], "900 K": [-623, -425, -233, -85]}, "second": {"300 K": [-482, -287, -117, -32], "600 K": [-574, -376, -189, -70], "900 K": [-633, -435, -244, -107]}, "third": {"300 K": [-478, -280, -94, -37], "600 K": [-557, -360, -174, -82], "900 K": [-625, -428, -240, -118]}}, "conductivity_over_relaxation_time_1e18_per_ohm_m_s": {"300 K": [0.039, 0.39, 3.8, 29], "600 K": [0.037, 0.37, 3.5, 28], "900 K": [0.034, 0.34, 3.3, 26]}, "conductivity_over_relaxation_time_by_axis_1e18_per_ohm_m_s": {"best conducting": {"300 K": [0.074, 0.74, 7.1, 52], "600 K": [0.07, 0.69, 6.7, 50], "900 K": [0.064, 0.64, 6.2, 46]}, "second": {"300 K": [0.031, 0.31, 3.0, 25], "600 K": [0.029, 0.29, 2.9, 24], "900 K": [0.027, 0.27, 2.7, 23]}, "third": {"300 K": [0.013, 0.13, 1.2, 8.2], "600 K": [0.011, 0.11, 1.0, 8.2], "900 K": [0.01, 0.1, 0.95, 8.1]}}, "fermi_level_above_the_conduction_band_bottom_eV": {"300 K": [-0.08, -0.02, 0.07, 0.35], "600 K": [-0.22, -0.1, 0.04, 0.33], "900 K": [-0.38, -0.2, 0.0, 0.31]}, "conductivity_mass_in_electron_masses": {"300 K": [0.71, 0.72, 0.75, 0.99], "600 K": [0.77, 0.77, 0.8, 1.0], "900 K": [0.83, 0.84, 0.86, 1.1]}, "seebeck_mass_in_electron_masses": {"300 K": [0.91, 0.91, 0.9, 0.99], "600 K": [0.9, 0.9, 0.9, 1.1], "900 K": [0.93, 0.93, 0.94, 1.1]}, "highest_power_factor_over_relaxation_time_1e10_W_per_m_K2_s": {"300 K": 4.9, "600 K": 13, "900 K": 24}, "doping_at_that_power_factor_per_cm3": {"300 K": 7e+19, "600 K": 2e+20, "900 K": 1e+21}, "seebeck_coefficient_at_that_power_factor_microvolt_per_K": {"300 K": -138, "600 K": -143, "900 K": -95}, "with_a_coefficient_of_at_least_100_microvolt_per_K": {"highest_power_factor_over_relaxation_time_1e10_W_per_m_K2_s": {"900 K": 23}, "doping_at_that_power_factor_per_cm3": {"900 K": 9e+20}, "seebeck_coefficient_at_that_power_factor_microvolt_per_K": {"900 K": -101}}, "gap_of_these_bands_eV": 2.39}, "ground_state": {"method": "r²SCAN+rVV10", "program": "dft", "energy_above_hull_meV_per_atom": 81, "magnetic_order": "none"}, "notes_on_the_results": {"notes": ["The bands have a gap of 2.39 eV, against a gap of 2.39 eV without spin–orbit coupling.", "Within 0.3 eV of their bottom, the conduction bands have minima at Γ (one valley) and at Γ (one valley, 0.18 eV higher).", "The sums count the calculated bands' states within 1.2 eV of the band edges, with BoltzTraP2's limit on the Fermi function's argument (fd._FD_XMAX) set to 60. For the second set, our script finds the mean squared velocity at each energy in bins of 0.005 meV, on up to eight randomly shifted k-meshes.", "BoltzTraP2 interpolated the bands from 530 k-points that symmetry leaves distinct, and misses further points near the edges by about 1 meV. The crystal's lattice planes lie up to 10.1 Å apart, so each k-point near a band edge was put on a line of 12 across the zone, at right angles to those planes. As a check, the sums were repeated with lines of half as many, and with a Fourier series that is smoother from one line to the next, each time with other random shifts. That changes the given tables of Seebeck coefficients and conductivities by 1% or less, with a coefficient's size taken as at least 86 μV/K and at most 500.", "The highest power factor is sought among the dopings of 10¹⁷ to 10²¹ per cm³ that give the coefficient the carriers' own sign, and leave the Fermi level within 0.5 eV of the gap. At 900 K it is still rising at one of those limits. At 900 K its coefficient is under 100 μV/K in size, so the carriers' own conduction of heat would leave a poor thermoelectric."]}, "run_times": {"this_property": ["r²SCAN single point, 2 runs (10 atoms): 6 s (36 k-points) and 11 s (144 k-points) on 4 vCPUs (AMD EPYC).", "r²SCAN single point with band energies (10 atoms, 36 k-points, bands at 83 k-points): 6 s on 16 vCPUs (AMD EPYC).", "r²SCAN single point with band energies (10 atoms, 36 k-points, bands at 10 k-points): 8 s on 4 vCPUs (AMD EPYC).", "r²SCAN+SOC single point with band energies, 3 runs (10 atoms, 36 k-points): from 11 s (bands at 46 k-points) to 18 s (bands at 119 k-points) on 16 vCPUs (AMD EPYC), summing to 46 s.", "r²SCAN+SOC single point with band energies, 2 runs (10 atoms, 36 k-points): 22 s (bands at 156 k-points) and 53 s (bands at 155 k-points) on 16 vCPUs (Intel Xeon).", "BoltzTraP2, band interpolation and Boltzmann transport, 3 runs (10 atoms, 11 bands): from 11 s (530 irreducible k-points) to 13 s (332 irreducible k-points) on 4 vCPUs (AMD EPYC), summing to 35 s.", "BoltzTraP2, band interpolation and search for valleys (10 atoms, 11 bands, 225 irreducible k-points): 3 s on 4 vCPUs (AMD EPYC).", "Together these used 38 vCPU-minutes."]}}